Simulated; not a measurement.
{"formula": "CrNi8Ir2", "space_group": "C2/m", "property": "electric field gradients and quadrupole couplings", "method": {"name": "r²SCAN", "program": "our DFT code", "known_error": "These runs use our DFT code's usual PAW data, as the ground state did."}, "notes": ["The gradients are for atoms at rest. Vzz is the tensor's principal value of largest size. A coupling is the size of eQVzz/h, for the isotope's tabulated quadrupole moment Q (Stone, IAEA, INDC(NDS)-0833, 2021). A site's number counts its element's sites in the structure's order.", "Spin–orbit coupling is left out, which can move the gradients at and beside Ir. In our tests it moved some heavy elements' by next to nothing, and Bi's in Bi₂Se₃ by over half.", "The gradients are those of the magnetic state, whose order, uneven filling of the orbitals or slight distortion can give a site a gradient or an asymmetry that the structure's symmetry forbids. Where it makes a site's atoms differ, the largest is given. An NQR line leaves out the hyperfine field of that order, which would split it.", "The remaining notes are on the crystal's structure and ground state.", "r²SCAN puts the magnetic metals Cr, Fe and Co too low in energy beside many of their compounds, so one that has been made can seem unstable, most of all where that element is among its competing phases.", "r²SCAN can give a metal moments that are too large, or that the real one lacks, and can choose the wrong order."], "caution": "Some of these results are doubtful; see the notes after them.", "values": {"sites": {"Cr": {"Vzz_1e21_V_per_m2": -1.24, "asymmetry": 0.37, "isotope": "53Cr", "quadrupole_coupling_size_MHz": 4.51, "highest_NQR_line_MHz": 2.31}, "Ni1": {"Vzz_1e21_V_per_m2": 0.96, "asymmetry": 0.89, "isotope": "61Ni", "quadrupole_coupling_size_MHz": 3.76, "highest_NQR_line_MHz": 2.11}, "Ni2": {"Vzz_1e21_V_per_m2": 1.08, "asymmetry": 0.27, "isotope": "61Ni", "quadrupole_coupling_size_MHz": 4.24, "highest_NQR_line_MHz": 2.15}, "Ni3": {"Vzz_1e21_V_per_m2": -1.51, "asymmetry": 0.81, "isotope": "61Ni", "quadrupole_coupling_size_MHz": 5.91, "highest_NQR_line_MHz": 3.26}, "Ni4": {"Vzz_1e21_V_per_m2": -2.06, "asymmetry": 0.31, "isotope": "61Ni", "quadrupole_coupling_size_MHz": 8.08, "highest_NQR_line_MHz": 4.1}, "Ir": {"Vzz_1e21_V_per_m2": -1.64, "asymmetry": 0.26, "Vzz_axis": "at 41° to its shortest bond (to Ni)", "isotope": "191Ir", "quadrupole_coupling_size_MHz": 32.3, "highest_NQR_line_MHz": 16.3}}}, "structure": {"cell": {"a": 12.832, "b": 3.594, "c": 5.686, "beta": 105.85}, "sites": [["Cr", "2a", 0, 0, 0], ["Ni", "4i", 0.0876, 0, 0.4526], ["Ni", "4i", 0.1805, 0, 0.9132], ["Ni", "4i", 0.3665, 0, 0.8193], ["Ni", "4i", 0.4547, 0, 0.2721], ["Ir", "4i", 0.2748, 0, 0.3595]], "relaxed_in": "r²SCAN", "starting_structure": "a calculated one from the Alexandria database"}, "ground_state": {"method": "r²SCAN", "program": "our DFT code", "energy_above_hull_meV_per_atom": 94, "magnetic_order": "ferrimagnetic"}, "notes_on_the_results": {"notes": ["By Löwdin's projections in our DFT code, Ir's d orbitals hold 8.02 electrons, and dxy + dx²−y² − (dxz + dyz)/2 − dz² is +0.06, with z along the axis of Vzz. These counts move charge from anions to cations, so they compare only between sites with like neighbours, and to about 0.03 electron. A positive imbalance makes Vzz more positive, but uneven p orbitals, which aren't counted, often outweigh it.", "The gradient at Ir is less sure than the known error says.", "The gradient at Ni1, Ni2, Ni3 and Ni4 is less sure than the known error says. In our repeats of gradients over 0.3 × 10²¹ V/m² that passed our other checks, our DFT code's and VASP's sizes differed by over a quarter at 17 of 48 sites of Ni, against 4% of the sites of most other elements.", "At Cr, Ni1, Ni2, Ni3 and Ni4, a coarser mesh of k-points may change the gradient by up to a quarter, or by 0.04 × 10²¹ V/m² where it is small.", "Where the asymmetry is near 1, Vzz's sign and axis say little."]}, "run_times": {"this_property": ["Our DFT code, r²SCAN single point with electric field gradients (11 atoms, 1,617 k-points, spin-polarised): 5.0 min on 16 vCPUs (Intel Xeon).", "Our DFT code, r²SCAN single point with electric field gradients on a coarser k-mesh as a check (11 atoms, 800 k-points, spin-polarised): 48 s on 16 vCPUs (Intel Xeon).", "Our DFT code, r²SCAN single point (11 atoms, 800 k-points, spin-polarised): 1.9 min on 16 vCPUs (AMD EPYC).", "Together these used 2.1 vCPU-hours."]}}